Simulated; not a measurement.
{"conductor": "Pt (fcc)", "space_group": "Fm-3m (225)", "shape": "a free-standing wire along [110]", "atoms_in_the_bare_cut's_repeat": "Pt8", "nominal_diameter_nm_at_PBEsol's_lattice": 0.74, "series": ["The wires of Pt (fcc) along [110]", "Conductors' bare wires of about 0.8 nm in diameter"], "about": "The ballistic conductance counts the channels that are open along the current, with the atoms at rest. It's the most that this perfect periodic structure could pass, with ideal contacts, and isn't a resistivity: a real line conducts far less once it's longer than a mean free path, and roughness can scatter its surface's states most.", "method": "Plane-wave PAW DFT in VASP, in PBEsol, r²SCAN and RPBE, at 450 eV, with the datasets Pt, about 11 Å of vacuum and no dipole correction. The structure is PBEsol's, and in r²SCAN and RPBE it's scaled evenly to that method's own bulk volume, without being relaxed again. The self-consistent run, which gives the work function, has a Gaussian smearing of 0.06 eV, and k-points that span 60 Å or more. In its fixed potential we took the bands and their slopes at 92 k-points in PBEsol, on a mesh that is 4 times as fine near the Fermi level. Our own script then continued each level linearly across its cell of that mesh, found the chemical potential at 300 K, and averaged the number of open channels over the electrons' energies. The bulk's values are calculated likewise, along the same direction. The nominal diameter and cross-section are those of a cylinder that holds the conductor's atoms at the bulk's mean volume for an atom. The excess energy is at 0 K, over as much of the bulk crystal as its atoms make. 1 fΩ m² is 10⁻¹⁵ Ω m², and one quantum is 77.5 µS.", "structure_found_by": "Of the round cuts of about this diameter through the crystal, we took the one that breaks the fewest bonds for its girth, by a count of bonds and not by DFT. It keeps PBEsol's bulk lattice along its axis, in the shortest repeat. PBEsol relaxed all its atoms, both as cut and from a shaken start with no symmetry. The shaken one ended no lower, to within 5 meV, so PBEsol then relaxed the other. Longer repeats and other packings weren't searched, so it needn't be the lowest form, and a real wire might reconstruct or break up. PBEsol's relaxation has 0.1 eV of smearing, and k-points that span 40 Å or more. With those it also tried a start with parallel moments and one with mixed signs. No moment of 0.1 μB stayed that lowers the cell by 3 meV. PBEsol's final run at that structure had no spin and a conductance along [110] of 1.36 per fΩ m². Another start ended 4 meV lower, with a largest moment of 0.15 μB and a conductance along [110] of 1.34 per fΩ m². On k-points that span 150 Å, a new start gained 2.9 meV at best. We then relaxed it once more, from that other start, with those k-points and the final run's smearing, and with each stage taking the last one's density. It then lay 3 meV below the first of those two states. The results are all at this last structure, where the other methods start from its moments, and take a start from larger ones only if it ends over 3 meV lower. Another magnetic order may be lower still.", "tests": "Our sums gave free electrons' exact conductance within 1% in one, two and three dimensions, but they can miscount at a node or a small gap, usually upwards, unless the mesh there is very fine. Several metals' bulk conductances are within about 1% of those that a second code, our DFT code, gave by another method, and CoSi's and CuAl2's within 3%. A finer mesh moved most tested bulks' by at most about 1%. In six wires, of Cu, Ru, Mo, NiAl, CoSi and NbAs, a cutoff of 600 eV, 5 Å more vacuum or denser k-points in the self-consistent run moved r²SCAN's conductance by at most 1.3%, its excess energy by 0.2% and its work function by 0.09 eV (2%). Two other settings matter more. ", "lab_check": "The conductance hasn't been checked against measurements. The work functions missed our check, on 24 clean faces of ten elements, in films of 1.5 nm or more, against Derry, Kern and Worth's recommended values (as arXiv:1902.07811 quotes them). On average r²SCAN's were 0.28 eV (5.9%) off, PBEsol's 0.20 eV (4.2%) and RPBE's 0.41 eV (8.7%), mostly too low, where our mark was 5%. Their changes between faces were 38 to 43% off, against a mark of 35%, though about 89% had the right sign.", "doubts": ["Some of these results are doubtful; see the notes after them."], "results": {"PBEsol": {"ballistic_conductance_along": {"[110]": {"in_quanta_of_2e2_over_h": 7.51, "per_area_of_the_cross_section_per_fOhm_m2": 1.34, "the_bulk's_per_fOhm_m2": 2.14, "over_the_bulk's": 0.627, "quanta_with_the_chemical_potential_shifted_by_eV": {"-0.2": 9.68, "-0.1": 9.44, "+0.1": 7.19, "+0.2": 7.51}, "percent_in_the_up_spin": 46, "conductivity_over_the_bulk's_if_all_states_had_one_lifetime": 0.424}}, "density_of_states_at_the_chemical_potential_per_eV_and_atom_of_the_conductor": 1.92, "the_bulk's_density_of_states": 2.0, "work_function_eV": 5.54, "excess_energy_eV_per_atom": 1.163, "excess_energy_per_nominal_surface_J_m2": 2.3, "moments_in_the_atoms'_spheres_muB": {"least": 0.06, "most": 0.15, "sum": 0.77}}, "r²SCAN": {"lengths_scaled_by": 1.0068, "ballistic_conductance_along": {"[110]": {"in_quanta_of_2e2_over_h": 7.72, "per_area_of_the_cross_section_per_fOhm_m2": 1.36, "the_bulk's_per_fOhm_m2": 2.03, "over_the_bulk's": 0.669, "quanta_with_the_chemical_potential_shifted_by_eV": {"-0.2": 6.53, "-0.1": 6.85, "+0.1": 7.84, "+0.2": 7.25}, "percent_in_the_up_spin": 37, "conductivity_over_the_bulk's_if_all_states_had_one_lifetime": 0.553}}, "density_of_states_at_the_chemical_potential_per_eV_and_atom_of_the_conductor": 1.55, "the_bulk's_density_of_states": 1.97, "work_function_eV": 5.41, "excess_energy_eV_per_atom": 1.07, "excess_energy_per_nominal_surface_J_m2": 2.09, "moments_in_the_atoms'_spheres_muB": {"least": 0.34, "most": 0.74, "sum": 3.43}, "another_state_of_the_spins": {"from": "the relaxation's own state, so the values above are from larger starting moments", "the_cell's_energy_over_the_state_above_eV": 0.004, "moments_muB": {"least": 0.24, "most": 0.46, "sum": 2.26}, "check": "With k-points that span 150 Å, starting from larger moments lowered the cell by 4.55 meV at best, perhaps in another state. That is over 3 meV, so the lower state is taken.", "conductance_per_area_per_fOhm_m2": {"[110]": 1.35}}}, "RPBE": {"lengths_scaled_by": 1.0189, "ballistic_conductance_along": {"[110]": {"in_quanta_of_2e2_over_h": 7.51, "per_area_of_the_cross_section_per_fOhm_m2": 1.29, "the_bulk's_per_fOhm_m2": 2.01, "over_the_bulk's": 0.643, "quanta_with_the_chemical_potential_shifted_by_eV": {"-0.2": 9.26, "-0.1": 9.05, "+0.1": 6.9, "+0.2": 6.89}, "percent_in_the_up_spin": 43, "conductivity_over_the_bulk's_if_all_states_had_one_lifetime": 0.49}}, "density_of_states_at_the_chemical_potential_per_eV_and_atom_of_the_conductor": 1.77, "the_bulk's_density_of_states": 2.21, "work_function_eV": 5.3, "excess_energy_eV_per_atom": 0.847, "excess_energy_per_nominal_surface_J_m2": 1.62, "moments_in_the_atoms'_spheres_muB": {"least": 0.1, "most": 0.25, "sum": 1.3}}, "PBEsol+SOC": {"no_result": "It's magnetic in PBEsol, and we added spin–orbit coupling only where there are no moments."}}, "agreement_on_the_conductance_per_area": {"[110]": {"range_across_methods_as_percent_of_their_mean": 5, "it_is": "below the bulk's in every method"}}, "inside_the_wire": {"about": "In PBEsol. The shares of the conductance along [110] weigh each state by its projections on the atoms' spheres, which favour d orbitals.", "a_bond_joins_atoms_of_the_ideal_cut_within_A": 3.32, "percent_of_the_bulk's_bonds_lost": 33, "mean_change_in_a_bond's_length_percent": -1.6, "widest_distance_across_between_nuclei_A": 5.6, "percent_of_atoms_that_lost_a_bond": 88, "percent_of_the_conductance_on_those": 84}, "structure_in_PBEsol": {"repeat_A": [[2.7698, 0.0, 0.0]], "currents'_directions": {"[110]": [1.0, 0.0, 0.0]}, "atoms_A": [["Pt", 0.0, 4.124, 7.503], ["Pt", 1.385, 6.587, 7.358], ["Pt", 1.385, 4.809, 9.873], ["Pt", 1.385, 3.297, 5.298], ["Pt", 1.385, 1.77, 7.458], ["Pt", 0.0, 5.615, 5.343], ["Pt", 0.0, 2.585, 9.628], ["Pt", 0.0, 7.014, 9.546]], "their_moments_muB": [0.15, 0.09, 0.09, 0.06, 0.06, 0.11, 0.11, 0.1]}, "notes_on_the_results": {"doubts": ["The methods differ by over half on the largest moment, which is part of their spread.", "In PBEsol two starts ended in different states of the spins, and this is the lowest that we found.", "In r²SCAN two starts ended in different states of the spins. "]}, "run_times": ["PBEsol relaxation of a bulk crystal, in VASP, 2 runs (1 atoms): 8 to 11 s each on 16 vCPUs (AMD EPYC).", "PBEsol bands of a bulk crystal, in VASP (1 atoms): 111 s on 16 vCPUs (AMD EPYC).", "r²SCAN relaxation of a bulk crystal, in VASP, 2 runs (1 atoms): 14 to 28 s each on 16 vCPUs (AMD EPYC).", "r²SCAN bands of a bulk crystal, in VASP (1 atoms): 319 s on 16 vCPUs (AMD EPYC).", "RPBE relaxation of a bulk crystal, in VASP, 2 runs (1 atoms): 6 to 22 s each on 16 vCPUs (AMD EPYC).", "RPBE bands of a bulk crystal, in VASP (1 atoms): 39 s on 16 vCPUs (AMD EPYC).", "PBEsol bands with spin–orbit coupling of a bulk crystal, in VASP (1 atoms): 564 s on 16 vCPUs (AMD EPYC).", "PBEsol relaxation of a wire, in VASP, 3 runs (8 atoms): 28 to 100 s each on 16 vCPUs (AMD EPYC, Intel Xeon).", "PBEsol single point of a wire, in VASP, 7 runs (8 atoms): 93 to 464 s each on 16 vCPUs (AMD EPYC, Intel Xeon).", "PBEsol bands of a wire, in VASP, 2 runs (8 atoms): 386 to 906 s each on 16 vCPUs (AMD EPYC).", "PBEsol single point of a bulk crystal, in VASP (1 atoms): 15 s on 16 vCPUs (Intel Xeon).", "r²SCAN bands of a wire, in VASP, 3 runs (8 atoms): 832 to 1,366 s each on 16 vCPUs (AMD EPYC).", "r²SCAN single point of a bulk crystal, in VASP (1 atoms): 51 s on 16 vCPUs (AMD EPYC).", "RPBE bands of a wire, in VASP, 2 runs (8 atoms): 362 to 801 s each on 16 vCPUs (AMD EPYC).", "RPBE single point of a bulk crystal, in VASP (1 atoms): 38 s on 16 vCPUs (AMD EPYC).", "PBEsol bands with spin–orbit coupling of a wire, in VASP (8 atoms): 1,134 s on 16 vCPUs (AMD EPYC).", "PBEsol relaxation and then bands of a wire, in VASP (8 atoms): 1,368 s on 16 vCPUs (AMD EPYC).", "r²SCAN single point of a wire, in VASP, 4 runs (8 atoms): 327 to 1,005 s each on 16 vCPUs (AMD EPYC, Intel Xeon).", "RPBE single point of a wire, in VASP (8 atoms): 125 s on 16 vCPUs (Intel Xeon)."]}